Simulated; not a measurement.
{"material": "amorphous Ga₂O₃ on InGaAs₂", "family": "amorphous insulators on silicon, germanium and other cubic channels", "design": {"channel": "InGaAs2", "host": "Ga", "guest": null, "share": 0.2, "nitrogen": 0}, "what": "one periodic stack of amorphous Ga₂O₃ and InGaAs₂(001), with two interfaces", "formula": "Ga92In24As40O114", "method": "A stack is periodic, with two abrupt interfaces on InGaAs₂(001), and has no native oxide, interlayer, hydrogen or fixed charge. Both of the channel's faces end in Ga and In. The insulator has just enough extra anions to take the electrons of the faces' cut bonds. The channel is an unstrained, ordered cell of eight atoms, and not a random alloy. The insulator was melted and quenched between the faces by the learned potential PET-MAD, with every mass set to 25 u, under restraints that keep the channel whole, its back bonds free of anions, the anions apart and the film unpolarised. Then r²SCAN relaxed it for up to about eight steps at one k-point, with the channel's inner planes held, and lined up the two sides by the potentials at their atoms. The insulator's edges are medians over 6 cells of the glass alone, which PET-MAD quenched and r²SCAN relaxed. They are from PBE0 with 1/ε∞ of exact exchange, in one snapshot of PET-MAD's zero-point and 300 K vibrations. The channel's edges are HSE06's at r²SCAN's lattice, with the valence edge raised as spin–orbit coupling raises r²SCAN's. The code is our DFT code, but for the channel's lattice and spin–orbit shift and the glass's ε∞, which are VASP's.", "check_against_measurements": {"summary": "This method failed its check, against internal photoemission from one group on 12 channels and photoemission from seven groups on silicon. Between channels, a change in the insulator's conduction edge over the channel's valence edge was 0.68 eV off (root mean square), where 0.5 was allowed and predicting no change gives 0.70. A change of insulator was 0.69 eV off for electrons, against 0.64, and 0.87 for holes, against 0.92. Without silica, both were about twice as far off as predicting no change. Against internal photoemission, the conduction edges of insulators other than silica lay 0.5 eV too low on silicon, on average, and 0.5 eV too high on germanium. Barriers for holes were 0.7 eV too high on average, and Al₂O₃'s and HfO₂'s on silicon 0.9 to 2.3 eV too high. Nine of the alloy channels weren't compared, SiGe among them. The channel's gap, which the barrier for electrons subtracts, is unchecked, as are the density, the permittivity and the bonds.", "properties": {}}, "caveats": ["The potential feels no long-range field, and it sets where the ions near the interface end up, and so the interface's dipole. Melting eight pairs again in r²SCAN moved their mean barriers by up to 0.7 eV, and the standard errors leave that out.", "A stack has a gap if r²SCAN gives it over 0.3 eV at its one k-point. The others are averaged in, and the mean is unsound if they are the majority.", "By our own rule, a cell is partly crystallised if its cations' strongest Bragg peak is over half a perfect crystal's. Glassy ones have 0.15 to 0.4 of it, and some lie between.", "The hybrid's gaps of these glasses can miss those of real films by about 2 eV either way. Silica's is 9.9 eV against a measured 8.9 (Afanas'ev and Stesmans, 2000)."], "this_stack": {"electron_barrier_ev": 0.653, "hole_barrier_ev": 3.512, "r2scan_gap_at_one_k_point_ev": 1.073}, "mean_of_all_stacks": {"electron_barrier_ev": 0.755, "hole_barrier_ev": 3.411, "percent_with_a_gap": 100.0}, "partly_crystallised": false, "strongest_bragg_peak_of_the_cations": 0.196, "mean_atom_of_the_channel_faces": {"bonds_to_insulator_anions": 2.188, "bonds_to_insulator_cations": 0.188, "bonds_along_the_face": 0.0, "share_with_under_four_bonds": 0.062}, "largest_force_left_ev_angstrom": 0.083, "quench_ps": 14.4, "structure_from_learned_potential": {"lattice_angstrom": [[11.782, 0.0, 0.0], [0.0, 11.782, 0.0], [0.0, 0.0, 33.759]], "sites_fractional": [["Ga", 0.0135, 0.995, 0.4321], ["In", 0.2749, 0.2819, 0.4474], ["Ga", 0.033, 0.5263, 0.4351], ["In", 0.2564, 0.7403, 0.4372], ["Ga", 0.4571, 0.9808, 0.4343], ["In", 0.7613, 0.2357, 0.433], ["Ga", 0.5147, 0.4885, 0.4338], ["In", 0.7212, 0.7056, 0.4349], ["As", 0.125, 0.3747, 0.3973], ["As", 0.3772, 0.137, 0.3956], ["As", 0.1184, 0.8604, 0.391], ["As", 0.3946, 0.6203, 0.3937], ["As", 0.6232, 0.3627, 0.3907], ["As", 0.8958, 0.1211, 0.3897], ["As", 0.6092, 0.8703, 0.3973], ["As", 0.8875, 0.6223, 0.3918], ["Ga", 0.0038, 0.2536, 0.3492], ["In", 0.2473, 0.0004, 0.3512], ["Ga", 0.9977, 0.7503, 0.348], ["In", 0.2525, 0.5007, 0.3501], ["Ga", 0.4986, 0.2476, 0.3491], ["In", 0.7478, 0.9971, 0.3506], ["Ga", 0.4998, 0.7498, 0.3493], ["In", 0.7506, 0.4972, 0.3486], ["As", 0.1151, 0.125, 0.3054], ["As", 0.385, 0.375, 0.3054], ["As", 0.1151, 0.625, 0.3054], ["As", 0.385, 0.875, 0.3054], ["As", 0.6151, 0.125, 0.3054], ["As", 0.885, 0.375, 0.3054], ["As", 0.6151, 0.625, 0.3054], ["As", 0.885, 0.875, 0.3054], ["Ga", 0.0, 0.0, 0.2617], ["In", 0.25, 0.25, 0.2617], ["Ga", 0.0, 0.5, 0.2617], ["In", 0.25, 0.75, 0.2617], ["Ga", 0.5, 0.0, 0.2617], ["In", 0.75, 0.25, 0.2617], ["Ga", 0.5, 0.5, 0.2617], ["In", 0.75, 0.75, 0.2617], ["As", 0.1151, 0.375, 0.2181], ["As", 0.385, 0.125, 0.2181], ["As", 0.1151, 0.875, 0.2181], ["As", 0.385, 0.625, 0.2181], ["As", 0.6151, 0.375, 0.2181], ["As", 0.885, 0.125, 0.2181], ["As", 0.6151, 0.875, 0.2181], ["As", 0.885, 0.625, 0.2181], ["Ga", 0.0, 0.25, 0.1745], ["In", 0.25, 0.0, 0.1745], ["Ga", 0.0, 0.75, 0.1745], ["In", 0.25, 0.5, 0.1745], ["Ga", 0.5, 0.25, 0.1745], ["In", 0.75, 0.0, 0.1745], ["Ga", 0.5, 0.75, 0.1745], ["In", 0.75, 0.5, 0.1745], ["As", 0.1151, 0.125, 0.1309], ["As", 0.385, 0.375, 0.1309], ["As", 0.1151, 0.625, 0.1309], ["As", 0.385, 0.875, 0.1309], ["As", 0.6151, 0.125, 0.1309], ["As", 0.885, 0.375, 0.1309], ["As", 0.6151, 0.625, 0.1309], ["As", 0.885, 0.875, 0.1309], ["Ga", 0.0036, 0.993, 0.0864], ["In", 0.2547, 0.2442, 0.0856], ["Ga", 0.9953, 0.5054, 0.0863], ["In", 0.2426, 0.7611, 0.0846], ["Ga", 0.4929, 0.0037, 0.0865], ["In", 0.7465, 0.2551, 0.0858], ["Ga", 0.504, 0.4938, 0.0883], ["In", 0.7621, 0.7417, 0.0865], ["As", 0.1233, 0.3892, 0.0483], ["As", 0.3641, 0.1014, 0.0387], ["As", 0.1097, 0.8809, 0.0323], ["As", 0.3884, 0.6262, 0.0505], ["As", 0.6098, 0.3747, 0.039], ["As", 0.8928, 0.1244, 0.0472], ["As", 0.6223, 0.8741, 0.0487], ["As", 0.883, 0.6231, 0.0349], ["Ga", 0.0038, 0.2659, 0.01], ["In", 0.1852, 0.026, 0.9737], ["Ga", 0.025, 0.7261, 0.9879], ["In", 0.2694, 0.5031, 0.0037], ["Ga", 0.4626, 0.2515, 0.0039], ["In", 0.7397, 0.0164, 0.0085], ["Ga", 0.5073, 0.7442, 0.009], ["In", 0.718, 0.5234, 0.9915], ["O", 0.8177, 0.2686, 0.5501], ["O", 0.2366, 0.6443, 0.5671], ["O", 0.9883, 0.7813, 0.9385], ["O", 0.2503, 0.6846, 0.758], ["O", 0.363, 0.3532, 0.6997], ["Ga", 0.6857, 0.2716, 0.5178], ["O", 0.3803, 0.4262, 0.8524], ["O", 0.3526, 0.3526, 0.9852], ["Ga", 0.3141, 0.3774, 0.6414], ["O", 0.0255, 0.6692, 0.5377], ["O", 0.5343, 0.6306, 0.6838], ["O", 0.4617, 0.4459, 0.6243], ["O", 0.455, 0.0247, 0.6148], ["O", 0.1958, 0.078, 0.6214], ["O", 0.2271, 0.2345, 0.5048], ["O", 0.4768, 0.2075, 0.948], ["Ga", 0.8521, 0.3448, 0.9349], ["O", 0.2389, 0.4713, 0.5122], ["Ga", 0.9505, 0.2021, 0.5679], ["O", 0.996, 0.5839, 0.7647], ["O", 0.843, 0.958, 0.8085], ["Ga", 0.2029, 0.9986, 0.8779], ["Ga", 0.6054, 0.051, 0.5112], ["O", 0.7416, 0.6913, 0.689], ["Ga", 0.3181, 0.7464, 0.8631], ["Ga", 0.1888, 0.564, 0.6107], ["O", 0.7039, 0.494, 0.6371], ["O", 0.2398, 0.0891, 0.832], ["O", 0.3248, 0.0563, 0.6954], ["Ga", 0.4068, 0.8726, 0.9325], ["O", 0.0458, 0.1146, 0.6926], ["O", 0.4158, 0.3947, 0.4626], ["Ga", 0.3565, 0.8924, 0.5076], ["Ga", 0.0376, 0.5465, 0.8533], ["O", 0.032, 0.3163, 0.5372], ["O", 0.6153, 0.3652, 0.8479], ["O", 0.6041, 0.5657, 0.8173], ["Ga", 0.4731, 0.3999, 0.7325], ["O", 0.7704, 0.4853, 0.9344], ["Ga", 0.551, 0.984, 0.8549], ["O", 0.3345, 0.5519, 0.9428], ["Ga", 0.6295, 0.5489, 0.5199], ["O", 0.7591, 0.5155, 0.7405], ["Ga", 0.3791, 0.6812, 0.5497], ["O", 0.7356, 0.2949, 0.9035], ["Ga", 0.0415, 0.7883, 0.8891], ["O", 0.52, 0.434, 0.9284], ["O", 0.9719, 0.7716, 0.6893], ["Ga", 0.4371, 0.9681, 0.7214], ["O", 0.049, 0.0837, 0.5509], ["Ga", 0.4876, 0.5951, 0.9313], ["Ga", 0.4142, 0.6724, 0.7706], ["O", 0.4759, 0.0, 0.4894], ["O", 0.5689, 0.7048, 0.7562], ["O", 0.5975, 0.4026, 0.6986], ["Ga", 0.5906, 0.3832, 0.6437], ["O", 0.4928, 0.3074, 0.7775], ["O", 0.1177, 0.3001, 0.8349], ["Ga", 0.5604, 0.6897, 0.8502], ["O", 0.7988, 0.521, 0.5331], ["O", 0.8959, 0.8588, 0.5574], ["Ga", 0.2301, 0.4052, 0.8584], ["O", 0.4653, 0.5706, 0.526], ["O", 0.0792, 0.6643, 0.6275], ["Ga", 0.1437, 0.9857, 0.5801], ["O", 0.1158, 0.2, 0.9782], ["Ga", 0.1524, 0.0983, 0.5076], ["O", 0.6031, 0.6028, 0.8921], ["O", 0.0656, 0.9191, 0.8597], ["O", 0.2893, 0.5481, 0.6523], ["O", 0.2015, 0.1952, 0.7509], ["Ga", 0.0936, 0.802, 0.6592], ["O", 0.9012, 0.4593, 0.5953], ["O", 0.9641, 0.4969, 0.4831], ["O", 0.4291, 0.5126, 0.7677], ["O", 0.4149, 0.6922, 0.8252], ["O", 0.9802, 0.693, 0.8489], ["Ga", 0.1776, 0.0549, 0.7203], ["O", 0.5431, 0.0854, 0.7329], ["O", 0.4495, 0.7002, 0.6034], ["Ga", 0.6877, 0.607, 0.7758], ["O", 0.7001, 0.085, 0.9578], ["O", 0.6857, 0.0499, 0.6649], ["O", 0.6568, 0.8784, 0.6048], ["O", 0.3037, 0.8937, 0.8482], ["O", 0.3842, 0.2364, 0.6262], ["Ga", 0.5809, 0.1073, 0.9269], ["O", 0.1273, 0.6318, 0.4595], ["Ga", 0.0067, 0.9466, 0.8097], ["Ga", 0.3435, 0.0951, 0.6424], ["O", 0.8225, 0.1041, 0.7372], ["Ga", 0.7467, 0.1677, 0.6333], ["Ga", 0.9172, 0.2039, 0.7111], ["O", 0.5906, 0.3957, 0.5247], ["O", 0.7157, 0.9495, 0.5275], ["O", 0.0093, 0.0955, 0.7923], ["O", 0.1269, 0.4902, 0.8944], ["Ga", 0.483, 0.2307, 0.5824], ["Ga", 0.9438, 0.7017, 0.7946], ["Ga", 0.2198, 0.3248, 0.7199], ["Ga", 0.9074, 0.3851, 0.6407], ["O", 0.1863, 0.7141, 0.8893], ["O", 0.6291, 0.1089, 0.874], ["O", 0.8585, 0.2137, 0.8369], ["O", 0.1704, 0.5307, 0.8223], ["Ga", 0.6762, 0.5445, 0.6908], ["O", 0.6627, 0.6484, 0.5636], ["O", 0.3346, 0.8955, 0.4515], ["Ga", 0.4381, 0.5948, 0.6431], ["O", 0.4318, 0.7393, 0.9019], ["Ga", 0.1593, 0.554, 0.7694], ["Ga", 0.8963, 0.385, 0.5188], ["O", 0.1925, 0.9705, 0.7672], ["O", 0.263, 0.9317, 0.9263], ["Ga", 0.8458, 0.8781, 0.505], ["O", 0.1295, 0.0903, 0.9136], ["Ga", 0.4191, 0.4227, 0.5176], ["O", 0.202, 0.4102, 0.5972], ["Ga", 0.1239, 0.2413, 0.9249], ["Ga", 0.1727, 0.6183, 0.5145], ["Ga", 0.7817, 0.5611, 0.5915], ["O", 0.5765, 0.6384, 0.9754], ["O", 0.9159, 0.5041, 0.68], ["O", 0.1344, 0.6151, 0.9759], ["O", 0.257, 0.3098, 0.9059], ["Ga", 0.1757, 0.8209, 0.7479], ["O", 0.3883, 0.8758, 0.7609], ["O", 0.5013, 0.9735, 0.9071], ["Ga", 0.1014, 0.184, 0.6461], ["O", 0.2385, 0.9783, 0.5346], ["O", 0.6872, 0.8925, 0.7413], ["Ga", 0.1939, 0.5977, 0.9264], ["O", 0.6212, 0.5778, 0.4635], ["Ga", 0.5727, 0.7681, 0.5783], ["O", 0.5208, 0.8816, 0.6844], ["O", 0.586, 0.1627, 0.5488], ["O", 0.9926, 0.2533, 0.6179], ["O", 0.8857, 0.3365, 0.9863], ["Ga", 0.6122, 0.7679, 0.7078], ["Ga", 0.9901, 0.7445, 0.5856], ["Ga", 0.4972, 0.4325, 0.8175], ["O", 0.3796, 0.3141, 0.5527], ["Ga", 0.7814, 0.9476, 0.5791], ["O", 0.9189, 0.4576, 0.8418], ["O", 0.4651, 0.8156, 0.5402], ["Ga", 0.7243, 0.8629, 0.7941], ["O", 0.8125, 0.7315, 0.4882], ["Ga", 0.1921, 0.3526, 0.5442], ["Ga", 0.9654, 0.3157, 0.8526], ["O", 0.8585, 0.6895, 0.6126], ["O", 0.793, 0.3409, 0.4794], ["O", 0.9856, 0.3004, 0.9074], ["O", 0.8992, 0.9484, 0.4634], ["O", 0.6149, 0.8454, 0.8354], ["O", 0.4185, 0.8437, 0.9835], ["O", 0.6201, 0.2516, 0.6183], ["Ga", 0.691, 0.0363, 0.7201], ["Ga", 0.1434, 0.177, 0.8023], ["O", 0.6655, 0.1571, 0.4773], ["O", 0.4684, 0.0482, 0.8127], ["O", 0.6853, 0.1548, 0.8002], ["O", 0.1194, 0.0811, 0.4566], ["O", 0.1788, 0.878, 0.6965], ["O", 0.79, 0.7196, 0.7918], ["Ga", 0.7045, 0.2337, 0.8526], ["Ga", 0.8877, 0.6638, 0.6669], ["Ga", 0.5717, 0.9631, 0.6406], ["Ga", 0.5407, 0.1605, 0.7823], ["Ga", 0.326, 0.9756, 0.8022], ["Ga", 0.842, 0.1168, 0.7938], ["O", 0.2854, 0.7365, 0.5022], ["O", 0.9392, 0.3204, 0.7442], ["O", 0.186, 0.2958, 0.667], ["O", 0.8293, 0.2627, 0.6677], ["O", 0.078, 0.87, 0.6076], ["Ga", 0.9022, 0.6197, 0.5089], ["O", 0.8322, 0.0827, 0.5985], ["Ga", 0.3932, 0.3436, 0.9315], ["O", 0.0358, 0.8196, 0.7781], ["Ga", 0.6526, 0.4402, 0.8971], ["Ga", 0.9201, 0.4703, 0.7352], ["O", 0.1432, 0.4486, 0.7328]]}, "structure_after_r2scan": {"lattice_angstrom": [[11.782, 0.0, 0.0], [0.0, 11.782, 0.0], [0.0, 0.0, 33.759]], "sites_fractional": [["Ga", 0.0248, 0.0054, 0.4329], ["In", 0.264, 0.2654, 0.4472], ["Ga", 0.0311, 0.527, 0.4353], ["In", 0.2541, 0.7403, 0.4374], ["Ga", 0.4573, 0.9797, 0.4346], ["In", 0.7596, 0.2407, 0.4338], ["Ga", 0.5102, 0.4869, 0.4343], ["In", 0.7167, 0.7039, 0.4352], ["As", 0.1221, 0.3733, 0.3979], ["As", 0.3799, 0.1355, 0.3954], ["As", 0.117, 0.8622, 0.3917], ["As", 0.3937, 0.621, 0.3942], ["As", 0.6212, 0.364, 0.391], ["As", 0.8955, 0.1221, 0.3917], ["As", 0.6085, 0.8694, 0.3976], ["As", 0.8859, 0.6239, 0.3924], ["Ga", 0.0031, 0.2536, 0.3494], ["In", 0.2485, 0.0004, 0.351], ["Ga", 0.9971, 0.7506, 0.348], ["In", 0.2517, 0.4994, 0.3508], ["Ga", 0.4988, 0.248, 0.3487], ["In", 0.7485, 0.9973, 0.351], ["Ga", 0.4991, 0.749, 0.3492], ["In", 0.7508, 0.4976, 0.3487], ["As", 0.1151, 0.125, 0.3054], ["As", 0.385, 0.375, 0.3054], ["As", 0.1151, 0.625, 0.3054], ["As", 0.385, 0.875, 0.3054], ["As", 0.6151, 0.125, 0.3054], ["As", 0.885, 0.375, 0.3054], ["As", 0.6151, 0.625, 0.3054], ["As", 0.885, 0.875, 0.3054], ["Ga", 0.0, 0.0, 0.2617], ["In", 0.25, 0.25, 0.2617], ["Ga", 0.0, 0.5, 0.2617], ["In", 0.25, 0.75, 0.2617], ["Ga", 0.5, 0.0, 0.2617], ["In", 0.75, 0.25, 0.2617], ["Ga", 0.5, 0.5, 0.2617], ["In", 0.75, 0.75, 0.2617], ["As", 0.1151, 0.375, 0.2181], ["As", 0.385, 0.125, 0.2181], ["As", 0.1151, 0.875, 0.2181], ["As", 0.385, 0.625, 0.2181], ["As", 0.6151, 0.375, 0.2181], ["As", 0.885, 0.125, 0.2181], ["As", 0.6151, 0.875, 0.2181], ["As", 0.885, 0.625, 0.2181], ["Ga", 0.0, 0.25, 0.1745], ["In", 0.25, 0.0, 0.1745], ["Ga", 0.0, 0.75, 0.1745], ["In", 0.25, 0.5, 0.1745], ["Ga", 0.5, 0.25, 0.1745], ["In", 0.75, 0.0, 0.1745], ["Ga", 0.5, 0.75, 0.1745], ["In", 0.75, 0.5, 0.1745], ["As", 0.1151, 0.125, 0.1309], ["As", 0.385, 0.375, 0.1309], ["As", 0.1151, 0.625, 0.1309], ["As", 0.385, 0.875, 0.1309], ["As", 0.6151, 0.125, 0.1309], ["As", 0.885, 0.375, 0.1309], ["As", 0.6151, 0.625, 0.1309], ["As", 0.885, 0.875, 0.1309], ["Ga", 0.0046, 0.9921, 0.0866], ["In", 0.2545, 0.2439, 0.0857], ["Ga", 0.9947, 0.5061, 0.0862], ["In", 0.2414, 0.7618, 0.0849], ["Ga", 0.4931, 0.0028, 0.0864], ["In", 0.7467, 0.2549, 0.0858], ["Ga", 0.5043, 0.4933, 0.0882], ["In", 0.7619, 0.7421, 0.0867], ["As", 0.124, 0.3902, 0.0486], ["As", 0.3627, 0.1006, 0.0379], ["As", 0.111, 0.8818, 0.0324], ["As", 0.3873, 0.6262, 0.0515], ["As", 0.6095, 0.3741, 0.039], ["As", 0.8936, 0.124, 0.0477], ["As", 0.6212, 0.8734, 0.0487], ["As", 0.8837, 0.6252, 0.0347], ["Ga", 0.0037, 0.2657, 0.0109], ["In", 0.1912, 0.0298, 0.975], ["Ga", 0.0265, 0.7284, 0.9876], ["In", 0.2681, 0.5058, 0.004], ["Ga", 0.4622, 0.2525, 0.0044], ["In", 0.7417, 0.0146, 0.0094], ["Ga", 0.5046, 0.7444, 0.0098], ["In", 0.7168, 0.5253, 0.9931], ["O", 0.8139, 0.2738, 0.5521], ["O", 0.233, 0.6431, 0.5682], ["O", 0.9941, 0.7834, 0.9376], ["O", 0.2607, 0.6827, 0.7602], ["O", 0.368, 0.3556, 0.6999], ["Ga", 0.684, 0.2742, 0.5187], ["O", 0.3799, 0.4262, 0.8514], ["O", 0.3541, 0.3562, 0.9864], ["Ga", 0.3161, 0.3758, 0.6399], ["O", 0.0224, 0.6709, 0.5381], ["O", 0.5334, 0.6307, 0.6846], ["O", 0.4632, 0.447, 0.6251], ["O", 0.4438, 0.011, 0.6174], ["O", 0.1898, 0.0803, 0.6214], ["O", 0.2226, 0.2341, 0.5074], ["O", 0.4724, 0.2081, 0.9485], ["Ga", 0.8522, 0.3481, 0.9365], ["O", 0.2347, 0.474, 0.5134], ["Ga", 0.9476, 0.2061, 0.5681], ["O", 0.9957, 0.5859, 0.7653], ["O", 0.8528, 0.9575, 0.8066], ["Ga", 0.2032, 0.0008, 0.8783], ["Ga", 0.6047, 0.0531, 0.511], ["O", 0.7411, 0.6949, 0.6901], ["Ga", 0.3206, 0.7498, 0.8624], ["Ga", 0.1852, 0.5603, 0.6109], ["O", 0.7055, 0.4974, 0.6373], ["O", 0.238, 0.0931, 0.8315], ["O", 0.3165, 0.0638, 0.6956], ["Ga", 0.4063, 0.8723, 0.933], ["O", 0.0451, 0.125, 0.694], ["O", 0.4097, 0.3926, 0.4622], ["Ga", 0.3533, 0.8941, 0.5076], ["Ga", 0.0364, 0.5497, 0.8526], ["O", 0.0271, 0.3208, 0.5379], ["O", 0.6165, 0.3647, 0.8486], ["O", 0.6074, 0.5669, 0.8181], ["Ga", 0.4811, 0.3927, 0.7326], ["O", 0.7692, 0.4868, 0.936], ["Ga", 0.5537, 0.9845, 0.8559], ["O", 0.3348, 0.5546, 0.9426], ["Ga", 0.6238, 0.548, 0.5206], ["O", 0.7593, 0.5184, 0.741], ["Ga", 0.374, 0.683, 0.5501], ["O", 0.7388, 0.2971, 0.9039], ["Ga", 0.0435, 0.7927, 0.8876], ["O", 0.5203, 0.4348, 0.9286], ["O", 0.9723, 0.7805, 0.6871], ["Ga", 0.43, 0.9728, 0.7193], ["O", 0.0473, 0.0883, 0.5524], ["Ga", 0.4884, 0.5961, 0.9318], ["Ga", 0.4184, 0.6593, 0.772], ["O", 0.4753, 0.0002, 0.4898], ["O", 0.5678, 0.7057, 0.7572], ["O", 0.6031, 0.4024, 0.6986], ["Ga", 0.5935, 0.3862, 0.6437], ["O", 0.5007, 0.3025, 0.7779], ["O", 0.1157, 0.3047, 0.8374], ["Ga", 0.5638, 0.6908, 0.851], ["O", 0.7964, 0.5293, 0.5325], ["O", 0.8947, 0.86, 0.559], ["Ga", 0.2298, 0.41, 0.8595], ["O", 0.4602, 0.5727, 0.526], ["O", 0.0738, 0.6577, 0.6278], ["Ga", 0.14, 0.9851, 0.5799], ["O", 0.1165, 0.2015, 0.9789], ["Ga", 0.1461, 0.0973, 0.5076], ["O", 0.6049, 0.6037, 0.8929], ["O", 0.068, 0.9238, 0.8583], ["O", 0.2878, 0.544, 0.652], ["O", 0.2057, 0.213, 0.7537], ["Ga", 0.1021, 0.7914, 0.659], ["O", 0.8985, 0.4652, 0.5948], ["O", 0.9621, 0.5002, 0.4837], ["O", 0.4375, 0.5038, 0.7687], ["O", 0.4192, 0.6927, 0.8257], ["O", 0.9814, 0.6968, 0.8481], ["Ga", 0.1761, 0.0823, 0.7232], ["O", 0.5408, 0.0837, 0.7332], ["O", 0.4461, 0.7008, 0.6044], ["Ga", 0.6906, 0.6103, 0.7767], ["O", 0.6919, 0.0935, 0.9616], ["O", 0.681, 0.0525, 0.6649], ["O", 0.6533, 0.8807, 0.6043], ["O", 0.3032, 0.8966, 0.8473], ["O", 0.3853, 0.2347, 0.6248], ["Ga", 0.5774, 0.108, 0.9282], ["O", 0.1254, 0.6325, 0.4599], ["Ga", 0.0199, 0.9497, 0.8059], ["Ga", 0.3376, 0.0958, 0.6412], ["O", 0.8183, 0.111, 0.7372], ["Ga", 0.7431, 0.1694, 0.6326], ["Ga", 0.9115, 0.2108, 0.7105], ["O", 0.5879, 0.3956, 0.5277], ["O", 0.7212, 0.9555, 0.5262], ["O", 0.0113, 0.1026, 0.792], ["O", 0.1263, 0.4964, 0.8943], ["Ga", 0.4835, 0.2422, 0.5804], ["Ga", 0.9492, 0.7097, 0.7934], ["Ga", 0.224, 0.3366, 0.7192], ["Ga", 0.9004, 0.3913, 0.6402], ["O", 0.189, 0.7188, 0.8889], ["O", 0.6281, 0.111, 0.8758], ["O", 0.8581, 0.217, 0.8365], ["O", 0.1692, 0.5313, 0.8218], ["Ga", 0.6774, 0.5472, 0.6908], ["O", 0.6563, 0.6492, 0.5642], ["O", 0.3355, 0.8937, 0.4517], ["Ga", 0.4354, 0.5955, 0.6439], ["O", 0.4331, 0.7412, 0.9017], ["Ga", 0.1587, 0.5597, 0.7691], ["Ga", 0.8925, 0.3915, 0.5197], ["O", 0.1845, 0.9799, 0.7645], ["O", 0.2647, 0.9351, 0.9264], ["Ga", 0.8565, 0.8866, 0.5054], ["O", 0.1324, 0.0946, 0.9135], ["Ga", 0.4058, 0.4284, 0.5159], ["O", 0.1985, 0.4066, 0.5977], ["Ga", 0.1242, 0.2438, 0.9257], ["Ga", 0.1681, 0.6213, 0.515], ["Ga", 0.7796, 0.5675, 0.5905], ["O", 0.5748, 0.639, 0.9763], ["O", 0.9135, 0.5096, 0.6798], ["O", 0.1349, 0.6167, 0.976], ["O", 0.2559, 0.3159, 0.9071], ["Ga", 0.202, 0.8264, 0.7456], ["O", 0.3734, 0.8858, 0.7595], ["O", 0.5036, 0.9721, 0.9081], ["Ga", 0.099, 0.189, 0.6457], ["O", 0.2337, 0.979, 0.5342], ["O", 0.6881, 0.8942, 0.742], ["Ga", 0.1946, 0.6031, 0.9263], ["O", 0.6182, 0.5771, 0.4646], ["Ga", 0.5672, 0.7697, 0.5785], ["O", 0.5202, 0.8828, 0.6858], ["O", 0.5844, 0.1612, 0.5499], ["O", 0.9889, 0.2589, 0.6187], ["O", 0.8858, 0.3382, 0.9877], ["Ga", 0.6101, 0.7686, 0.7087], ["Ga", 0.989, 0.746, 0.5859], ["Ga", 0.5003, 0.429, 0.8179], ["O", 0.3765, 0.3223, 0.5532], ["Ga", 0.7788, 0.949, 0.5786], ["O", 0.9165, 0.4605, 0.8435], ["O", 0.46, 0.818, 0.5412], ["Ga", 0.7294, 0.8665, 0.7944], ["O", 0.8203, 0.744, 0.4855], ["Ga", 0.1869, 0.3531, 0.5443], ["Ga", 0.9624, 0.3189, 0.8545], ["O", 0.8551, 0.6939, 0.6128], ["O", 0.7899, 0.3446, 0.4808], ["O", 0.9849, 0.3023, 0.909], ["O", 0.9522, 0.9716, 0.4788], ["O", 0.6203, 0.8477, 0.8361], ["O", 0.4141, 0.8421, 0.984], ["O", 0.6185, 0.2548, 0.6181], ["Ga", 0.6899, 0.0366, 0.7198], ["Ga", 0.1419, 0.1866, 0.8039], ["O", 0.6647, 0.1608, 0.4781], ["O", 0.4682, 0.0477, 0.814], ["O", 0.6861, 0.1435, 0.8023], ["O", 0.1378, 0.096, 0.4541], ["O", 0.2079, 0.8449, 0.6923], ["O", 0.7939, 0.723, 0.7915], ["Ga", 0.7057, 0.233, 0.8537], ["Ga", 0.8868, 0.6707, 0.6667], ["Ga", 0.5688, 0.9623, 0.6408], ["Ga", 0.5435, 0.1553, 0.7829], ["Ga", 0.3238, 0.9832, 0.8024], ["Ga", 0.8445, 0.1165, 0.794], ["O", 0.2806, 0.739, 0.5035], ["O", 0.9406, 0.3266, 0.743], ["O", 0.1917, 0.2933, 0.6675], ["O", 0.8232, 0.2673, 0.6672], ["O", 0.0846, 0.8646, 0.6074], ["Ga", 0.9005, 0.6264, 0.5074], ["O", 0.8293, 0.0836, 0.5989], ["Ga", 0.3928, 0.3458, 0.9326], ["O", 0.0513, 0.8184, 0.7774], ["Ga", 0.6539, 0.4413, 0.8979], ["Ga", 0.9191, 0.4762, 0.7347], ["O", 0.1452, 0.4587, 0.731]]}, "definitions": "The barrier for holes is the channel's valence edge less the insulator's, and that for electrons is the insulator's conduction edge less the channel's. By our own rule, the glass's valence edge passes over one filled level for every 20 anions, which in oxides usually puts it 0.2 to 0.7 eV under the highest, and with nitrogen can put it further. Its conduction edge passes over up to as many empty levels that are spread over fewer than ten atoms.", "run_times": ["r²SCAN and HSE06 on the channel's crystal in our DFT code (8 atoms): 279 s on 16 vCPUs (AMD EPYC).", "melt, quench and vibrations of the glass with PET-MAD, 6 runs (125 atoms): 2,142 to 2,286 s each on 4 vCPUs (AMD EPYC).", "r²SCAN relaxation of the glass in our DFT code, 6 runs (125 atoms): 135 to 645 s each on 16 vCPUs (AMD EPYC, Intel Xeon).", "levels of the glass in our DFT code, once with HSE06 and twice with dielectric-dependent PBE0, 6 runs (125 atoms): 434 to 827 s each on 16 vCPUs (AMD EPYC).", "melt and quench of the insulator on the channel with PET-MAD, 10 runs (270 atoms): 715 to 1,886 s each on 16 vCPUs (AMD EPYC, Intel Xeon).", "r²SCAN relaxation of the stack in our DFT code, 10 runs (270 atoms): 262 to 925 s each on 16 vCPUs (AMD EPYC, Intel Xeon)."]}